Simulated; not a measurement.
{"series": "A molecule breaks one of a surface atom's bonds (the etchant: HCl; the proton's relay: none; the surface: β-Si₃N₄(0001) with 6.0 NH₂ and 6.0 NH per nm²; the site: 1; the atom's end groups at first: F; the reacting element: Hf; the kind of bond: one to the solid; the earlier steps' gas: HF)", "what_changes": "the number of earlier steps on that atom", "about": "These values are gathered from the members' own records, and the series may have further members that aren't given here. A pair of members is compared in the methods that have both. The methods disagree on it if two put it in opposite orders, each by more than any stated margin, and it's otherwise too close to tell if one is within that margin. Signs are counted likewise. A percentage is null where the mean size is within the margin. Agreement between methods doesn't show that they're right.", "quantities": [{"quantity": "the reaction energy, in eV", "methods_and_checks": ["Plane-wave PAW DFT on slabs in VASP 6.6.1, with no zero-point terms. A learned potential proposed the structures, r²SCAN+rVV10 converged them, and any other method is a single point on those. Where 17 saddles from the same search were set against experiments, mostly for small molecules on silicon and metals, r²SCAN+rVV10's energy from the gas was off by 0.38 eV on average (70% of their mean size), and too low in 16. Against seven measured activation energies of eliminations from silanes, halodisilanes and germanes in the gas, r²SCAN+rVV10 with zero-point terms was off by 0.18 eV on average (8%), and missed our mark on the changes between like reactions (0.28 eV off, or about 100% of their mean size). On those molecules ωB97M-V (7%) and CCSD(T) (5%) met our marks. The highest step of one atom's removal didn't predict the measured activation energies of eight whole etches of Si and SiO₂, and missed our mark. Three of those, all by halogens or their atoms, had a stage for which no path to a stable product was found, and the other five were off by 0.8 eV on average (about 80%). These checks, and any counts of repeated searches, are from calculations in our DFT code, another code. The quickest 26 of 28 steps that were searched afresh in both codes had the same sort of outcome, though in one a search found only a part of the path. Their r²SCAN+rVV10 barriers and other energies differed by a mean 0.018 eV (under 2%), and by at most 0.05 eV but for two reaction energies (0.13 and 0.28 eV), whose searches probably found different products. The other 2 weren't compared. RPBE has no dispersion term, so can put a state that dispersion binds, as it does a large adsorbed molecule, far too high. The methods' agreement is therefore also counted without it."], "members": [{"member": "0, (*N)₂(*NH)HfF, bond to *NH (a back bond)", "note": "Its own record lists a doubt. The bond may stay as a dative one, so this is an addition across it.", "r²SCAN+rVV10": -1.53, "HSE06-D3(BJ)": -1.46, "rev-vdW-DF2": -1.31, "RPBE": -0.69}, {"member": "1, (*N)₂HfF₂, bond to *N (a back bond)", "note": "Its own record lists a doubt. In its adsorbed complex a proton is shared or has passed to a base. It's to the lowest product found, which is at another bond or site than the path. The lowest product also has Hf85–N148 formed, and Hf85–N103 parted, which its energy includes.", "r²SCAN+rVV10": -1.27, "HSE06-D3(BJ)": -1.27, "rev-vdW-DF2": -1.16, "RPBE": -0.95}], "agreement": {"margin": 0.03, "all methods but RPBE": {"on_each_member's_sign": {"agree": 2, "disagree": 0}, "on_each_pair's_order": {"agree": 1, "disagree": 0}}, "all methods": {"on_each_member's_sign": {"agree": 2, "disagree": 0}, "on_each_pair's_order": {"agree": 0, "disagree": 1}}, "HSE06-D3(BJ) against r²SCAN+rVV10": {"on_each_member's_sign": {"agree": 2, "disagree": 0}, "on_each_pair's_order": {"agree": 1, "disagree": 0}, "mean_difference": 0.035, "mean_absolute_difference_as_percent_of_the_mean_size": 2.5, "mean_absolute_difference_in_changes_between_members_as_percent_of_their_mean_size": 26.9}, "rev-vdW-DF2 against r²SCAN+rVV10": {"on_each_member's_sign": {"agree": 2, "disagree": 0}, "on_each_pair's_order": {"agree": 1, "disagree": 0}, "mean_difference": 0.165, "mean_absolute_difference_as_percent_of_the_mean_size": 11.8, "mean_absolute_difference_in_changes_between_members_as_percent_of_their_mean_size": 42.3}, "RPBE against r²SCAN+rVV10": {"on_each_member's_sign": {"agree": 2, "disagree": 0}, "on_each_pair's_order": {"agree": 0, "disagree": 1}, "mean_difference": 0.58, "mean_absolute_difference_as_percent_of_the_mean_size": 41.4, "mean_absolute_difference_in_changes_between_members_as_percent_of_their_mean_size": 200.0}}}]}